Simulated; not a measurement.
{"material": "amorphous Hf₀.₉P₀.₁O₂.₀₅ on monolayer MoS₂", "family": "amorphous insulators on monolayer channels", "design": {"channel": "MoS2", "host": "Hf", "guest": "P", "share": 0.1, "nitrogen": 0}, "what": "one cell of amorphous Hf₀.₉P₀.₁O₂.₀₅", "formula": "Hf32O74P4", "method": "Quenched from the melt with the learned potential PET-MAD, which also gave the vibrations, and relaxed with its cell in r²SCAN (our DFT code). The gap with vibrations is from one snapshot, so its difference from the gap at rest is noisy. A gap is at Γ. It passes over one filled level for every 20 anions, and up to as many empty ones that are spread over fewer than ten atoms. The optical permittivity is from r²SCAN in VASP.", "check_against_measurements": {"summary": "This method failed its check, against 20 barriers for holes by photoemission on MoS₂ and WS₂ of one or more layers. A change of insulator was 1.31 eV off (root mean square), where 0.5 was allowed and predicting no change gives 1.28. The values were 1.0 eV off, and the worst, one each of TiO₂ and ZnO, 2.5 eV. Three changes of channel on silica were 0.95 eV off, against 0.57. Six conduction edges by internal photoemission were from 0.4 eV too low to 1.4 eV too high. These figures are from before hydrogen was tethered to the anions in the melt. The channel's gap, which the barrier for electrons subtracts, is unchecked, as are the density, the permittivity and the bonds.", "properties": {}}, "caveats": ["By our own rule, a cell is partly crystallised if its cations' strongest Bragg peak is over half a perfect crystal's. Glassy ones have 0.15 to 0.4 of it, and some lie between.", "The hybrid's gaps of these glasses can miss those of real films by about 2 eV either way. Silica's is 9.9 eV against a measured 8.9 (Afanas'ev and Stesmans, 2000)."], "quench_ps": 14.4, "partly_crystallised": false, "density_g_cm3": 7.776, "optical_permittivity_zz": 3.71, "gap_ev": {"r2scan": 4.709, "hse06": 5.801, "dielectric_dependent_pbe0": 6.755, "dielectric_dependent_pbe0_with_vibrations": 6.336}, "cations": {"Hf": {"anions_around": 6.25, "median_bond_angstrom": 2.091}, "P": {"anions_around": 4.0, "median_bond_angstrom": 1.542}}, "largest_force_left_ev_angstrom": 0.039, "structure_from_learned_potential": {"lattice_angstrom": [[11.556, 0.0, 0.0], [0.0, 11.556, 0.0], [0.0, 0.0, 11.556]], "sites_fractional": [["O", 0.3651, 0.0386, 0.4522], ["Hf", 0.0411, 0.821, 0.1763], ["O", 0.9698, 0.2087, 0.7012], ["O", 0.1019, 0.2844, 0.4718], ["Hf", 0.0353, 0.9252, 0.8515], ["O", 0.5016, 0.4433, 0.357], ["Hf", 0.8715, 0.7181, 0.016], ["O", 0.1302, 0.6949, 0.2715], ["O", 0.0349, 0.6746, 0.5533], ["Hf", 0.218, 0.0155, 0.3514], ["O", 0.3837, 0.8466, 0.5819], ["O", 0.7547, 0.0536, 0.4315], ["O", 0.5794, 0.9985, 0.5251], ["Hf", 0.4394, 0.5411, 0.9807], ["O", 0.0413, 0.6595, 0.0828], ["O", 0.5657, 0.7676, 0.4934], ["O", 0.2318, 0.1603, 0.6381], ["Hf", 0.5957, 0.136, 0.3732], ["Hf", 0.1064, 0.2872, 0.6464], ["O", 0.964, 0.5115, 0.3672], ["O", 0.5027, 0.3759, 0.9905], ["Hf", 0.8343, 0.3768, 0.3053], ["Hf", 0.6096, 0.3908, 0.4826], ["O", 0.1566, 0.7386, 0.8791], ["Hf", 0.1239, 0.7176, 0.6887], ["O", 0.2961, 0.8525, 0.35], ["O", 0.2966, 0.6373, 0.6603], ["O", 0.5562, 0.6678, 0.993], ["Hf", 0.1855, 0.0548, 0.0836], ["Hf", 0.4592, 0.7146, 0.6621], ["O", 0.7727, 0.4559, 0.4563], ["O", 0.7177, 0.4683, 0.8877], ["O", 0.7527, 0.6096, 0.0893], ["O", 0.7256, 0.1069, 0.6387], ["O", 0.4171, 0.7755, 0.8187], ["P", 0.6504, 0.6674, 0.4623], ["O", 0.7317, 0.3573, 0.1646], ["P", 0.098, 0.2806, 0.3409], ["O", 0.4465, 0.2623, 0.7969], ["Hf", 0.4012, 0.2355, 0.63], ["O", 0.1178, 0.5565, 0.766], ["Hf", 0.7931, 0.762, 0.7084], ["Hf", 0.6169, 0.7056, 0.1597], ["O", 0.9211, 0.3417, 0.9284], ["O", 0.3712, 0.39, 0.1934], ["O", 0.1741, 0.1813, 0.2963], ["O", 0.5016, 0.2334, 0.4809], ["Hf", 0.4996, 0.9876, 0.139], ["Hf", 0.0659, 0.5314, 0.225], ["O", 0.1705, 0.8909, 0.7161], ["O", 0.2164, 0.8472, 0.1084], ["O", 0.5238, 0.1707, 0.2139], ["O", 0.4199, 0.0668, 0.6984], ["Hf", 0.098, 0.2961, 0.9738], ["O", 0.8357, 0.5944, 0.6947], ["O", 0.0501, 0.1426, 0.027], ["O", 0.6249, 0.9678, 0.8295], ["O", 0.6184, 0.7404, 0.7315], ["O", 0.092, 0.9815, 0.2257], ["O", 0.7698, 0.7765, 0.8857], ["O", 0.5062, 0.5511, 0.1665], ["O", 0.1512, 0.3352, 0.8141], ["O", 0.6605, 0.2062, 0.8553], ["Hf", 0.2728, 0.9895, 0.6151], ["O", 0.9304, 0.5694, 0.9215], ["O", 0.6371, 0.8601, 0.0831], ["Hf", 0.9137, 0.5556, 0.5272], ["Hf", 0.3016, 0.7335, 0.221], ["Hf", 0.5978, 0.3683, 0.8061], ["O", 0.7715, 0.69, 0.5122], ["O", 0.1988, 0.976, 0.9281], ["O", 0.2869, 0.3715, 0.6238], ["O", 0.5456, 0.3685, 0.6396], ["O", 0.3269, 0.6712, 0.0519], ["O", 0.9806, 0.431, 0.6309], ["Hf", 0.8808, 0.449, 0.7815], ["Hf", 0.4587, 0.8907, 0.4167], ["Hf", 0.1131, 0.5784, 0.9444], ["O", 0.9052, 0.0288, 0.8299], ["O", 0.4881, 0.1134, 0.0073], ["O", 0.2606, 0.2189, 0.0418], ["O", 0.9887, 0.863, 0.0047], ["O", 0.9191, 0.4632, 0.1676], ["O", 0.4624, 0.5209, 0.8016], ["O", 0.6996, 0.2739, 0.376], ["O", 0.8768, 0.7827, 0.1803], ["O", 0.1461, 0.985, 0.4964], ["O", 0.1139, 0.444, 0.0644], ["Hf", 0.8195, 0.1648, 0.7688], ["Hf", 0.2952, 0.8209, 0.948], ["Hf", 0.4259, 0.2554, 0.0918], ["P", 0.4295, 0.4888, 0.2583], ["O", 0.5867, 0.5706, 0.5307], ["O", 0.5637, 0.9738, 0.3032], ["O", 0.6565, 0.6543, 0.3314], ["O", 0.3378, 0.5755, 0.2987], ["O", 0.4433, 0.9015, 0.9923], ["O", 0.3352, 0.0322, 0.1857], ["Hf", 0.5219, 0.0986, 0.84], ["Hf", 0.2873, 0.4862, 0.7499], ["O", 0.1486, 0.3919, 0.2902], ["O", 0.7648, 0.3387, 0.7195], ["Hf", 0.5865, 0.8181, 0.9008], ["O", 0.9671, 0.7943, 0.7531], ["Hf", 0.8022, 0.4434, 0.0401], ["P", 0.7117, 0.0085, 0.5479], ["O", 0.2765, 0.5018, 0.9233], ["O", 0.471, 0.7899, 0.2347], ["O", 0.7704, 0.902, 0.5987], ["O", 0.9696, 0.265, 0.3052]]}, "structure_after_r2scan": {"lattice_angstrom": [[11.035, -0.021, 0.062], [-0.021, 11.812, 0.29], [0.062, 0.29, 11.508]], "sites_fractional": [["O", 0.3681, 0.0423, 0.4411], ["Hf", 0.0264, 0.8065, 0.166], ["O", 0.9075, 0.2538, 0.7436], ["O", 0.0788, 0.2676, 0.4854], ["Hf", 0.0514, 0.9074, 0.8407], ["O", 0.5091, 0.4418, 0.3634], ["Hf", 0.8807, 0.693, 0.9876], ["O", 0.1248, 0.6869, 0.2668], ["O", 0.0359, 0.6769, 0.5509], ["Hf", 0.2093, 0.0074, 0.3452], ["O", 0.3921, 0.8566, 0.5746], ["O", 0.7648, 0.0587, 0.4078], ["O", 0.5902, 0.9971, 0.5204], ["Hf", 0.4517, 0.5456, 0.9937], ["O", 0.0464, 0.6506, 0.0751], ["O", 0.5753, 0.775, 0.4788], ["O", 0.209, 0.1503, 0.652], ["Hf", 0.5787, 0.1531, 0.3907], ["Hf", 0.0814, 0.2808, 0.6637], ["O", 0.9746, 0.4991, 0.3741], ["O", 0.5165, 0.3807, 0.9959], ["Hf", 0.823, 0.3795, 0.3197], ["Hf", 0.608, 0.3957, 0.5221], ["O", 0.1714, 0.7317, 0.8742], ["Hf", 0.1389, 0.7085, 0.6807], ["O", 0.2978, 0.8468, 0.3533], ["O", 0.3153, 0.6366, 0.6445], ["O", 0.5476, 0.698, 0.9938], ["Hf", 0.1866, 0.0381, 0.0744], ["Hf", 0.4731, 0.7257, 0.6494], ["O", 0.7632, 0.4746, 0.4544], ["O", 0.7185, 0.4488, 0.8853], ["O", 0.743, 0.6008, 0.0581], ["O", 0.7507, 0.1046, 0.6143], ["O", 0.4271, 0.7812, 0.8087], ["P", 0.6555, 0.67, 0.4567], ["O", 0.7176, 0.3482, 0.1844], ["P", 0.0902, 0.2727, 0.3535], ["O", 0.427, 0.2565, 0.819], ["Hf", 0.3746, 0.2392, 0.6528], ["O", 0.1386, 0.5531, 0.763], ["Hf", 0.8123, 0.7536, 0.6858], ["Hf", 0.6485, 0.7187, 0.1522], ["O", 0.9078, 0.3365, 0.9631], ["O", 0.3789, 0.4196, 0.1779], ["O", 0.162, 0.1714, 0.3107], ["O", 0.4985, 0.2385, 0.5224], ["Hf", 0.5099, 0.9762, 0.1311], ["Hf", 0.0708, 0.5198, 0.2246], ["O", 0.1834, 0.8791, 0.708], ["O", 0.2197, 0.8408, 0.103], ["O", 0.4887, 0.2161, 0.2569], ["O", 0.4168, 0.0705, 0.71], ["Hf", 0.083, 0.2834, 0.9943], ["O", 0.8353, 0.585, 0.694], ["O", 0.0419, 0.1229, 0.0293], ["O", 0.6538, 0.9948, 0.8301], ["O", 0.6328, 0.7679, 0.715], ["O", 0.085, 0.9602, 0.2203], ["O", 0.7787, 0.774, 0.8687], ["O", 0.5309, 0.5631, 0.1714], ["O", 0.1218, 0.3137, 0.8334], ["O", 0.6523, 0.2111, 0.8405], ["Hf", 0.2764, 0.9928, 0.6095], ["O", 0.9431, 0.5522, 0.9069], ["O", 0.6481, 0.8749, 0.0668], ["Hf", 0.9178, 0.5522, 0.5261], ["Hf", 0.3031, 0.7351, 0.2265], ["Hf", 0.5756, 0.3754, 0.8097], ["O", 0.782, 0.693, 0.5057], ["O", 0.2071, 0.9657, 0.9188], ["O", 0.2443, 0.3668, 0.6428], ["O", 0.4681, 0.4024, 0.6547], ["O", 0.3198, 0.6597, 0.0542], ["O", 0.9821, 0.4289, 0.6315], ["Hf", 0.8659, 0.4271, 0.7821], ["Hf", 0.4668, 0.9001, 0.4055], ["Hf", 0.1302, 0.5655, 0.943], ["O", 0.933, 0.02, 0.7999], ["O", 0.5154, 0.1289, 0.0361], ["O", 0.2585, 0.2082, 0.0543], ["O", 0.9872, 0.8488, 0.996], ["O", 0.9058, 0.4744, 0.1753], ["O", 0.487, 0.5387, 0.8151], ["O", 0.6956, 0.2808, 0.4133], ["O", 0.8486, 0.7578, 0.1608], ["O", 0.1418, 0.9816, 0.4966], ["O", 0.1185, 0.4363, 0.0716], ["Hf", 0.7949, 0.1215, 0.7748], ["Hf", 0.3088, 0.8118, 0.9447], ["Hf", 0.4241, 0.2632, 0.1065], ["P", 0.4452, 0.4973, 0.2613], ["O", 0.581, 0.584, 0.5363], ["O", 0.5654, 0.0016, 0.2923], ["O", 0.6644, 0.6586, 0.3271], ["O", 0.3509, 0.5828, 0.3036], ["O", 0.45, 0.936, 0.9562], ["O", 0.336, 0.0198, 0.1831], ["Hf", 0.5097, 0.0962, 0.8601], ["Hf", 0.3149, 0.4885, 0.7397], ["O", 0.155, 0.3799, 0.3037], ["O", 0.7041, 0.3831, 0.6761], ["Hf", 0.6006, 0.8304, 0.8832], ["O", 0.9794, 0.7766, 0.7536], ["Hf", 0.7885, 0.4299, 0.0513], ["P", 0.7319, 0.0089, 0.5272], ["O", 0.2944, 0.489, 0.9167], ["O", 0.4815, 0.8048, 0.2207], ["O", 0.7966, 0.9039, 0.5779], ["O", 0.9601, 0.2678, 0.3047]]}, "run_times": ["r²SCAN and HSE06 on the channel in our DFT code, 2 runs (3 to 12 atoms): 8 to 30 s each on 16 vCPUs (AMD EPYC, Intel Xeon).", "melt, quench and vibrations of the glass with PET-MAD, 6 runs (110 atoms): 2,249 to 2,726 s each on 4 vCPUs (AMD EPYC).", "r²SCAN relaxation of the glass in our DFT code, 6 runs (110 atoms): 255 to 842 s each on 16 vCPUs (AMD EPYC).", "levels of the glass in our DFT code, once with HSE06 and twice with dielectric-dependent PBE0, 6 runs (110 atoms): 584 to 987 s each on 16 vCPUs (AMD EPYC, Intel Xeon).", "melt and quench of the film with PET-MAD, 16 runs (125 atoms): 1,835 to 2,173 s each on 4 vCPUs (AMD EPYC).", "relaxation of the sheet on the film with PET-MAD and D3, 16 runs (161 atoms): 470 to 1,150 s each on 4 vCPUs (AMD EPYC).", "r²SCAN+rVV10 relaxation of the stack in our DFT code, 16 runs (161 atoms): 101 to 200 s each on 16 vCPUs (AMD EPYC, Intel Xeon)."]}